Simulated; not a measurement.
{"formula": "CaAg2SnF8", "space_group": "P2/m", "property": "Bader charges", "method": {"name": "r²SCAN, with Bader's analysis of the density", "program": "our DFT code", "known_error": "In our tests on over 100 crystals, our DFT code's and VASP's mean charges of an element differed by 0.01 e in the median, and by about 0.3 e at most, in perchlorates, where our DFT code's match a calculation with all the electrons."}, "notes": ["Sites are numbered by element in the order of the structure's list, and are given only where an element's atoms differ by 0.05 e or more.", "A Bader charge is not an oxidation state: in a salt it's usually smaller, and in an alloy it also counts how the atoms share the space.", "Our own script averages the atoms' charges, and gives any maximum of the density on a bond between two like atoms of a non-metal or metalloid to those atoms.", "The values leave out spin–orbit coupling.", "The remaining notes are on the crystal's structure and ground state.", "r²SCAN puts Cu's and Ag's filled d levels too high, so such a compound's gap is typically 1 to 2 eV too narrow, and can close."], "caution": "The crystal's structure or ground state is in some doubt; see the notes after the results.", "structure": {"cell": {"a": 4.16, "b": 7.267, "c": 5.762, "beta": 96.02}, "sites": [["Ag", "2i", 0, 0.2436, 0], ["Ca", "1g", 0.5, 0, 0.5], ["Sn", "1h", 0.5, 0.5, 0.5], ["F", "2m", 0.0295, 0, 0.2724], ["F", "2n", 0.0888, 0.5, 0.2952], ["F", "4o", 0.4119, 0.2863, 0.7035]], "relaxed_in": "r²SCAN", "starting_structure": "a calculated one from the Alexandria database"}, "values": {"mean_charges_e": {"Ag": 0.81, "Ca": 1.72, "Sn": 2.82, "F": -0.77}, "charges_of_unlike_sites_e": {"F1": -0.8, "F2": -0.75, "F3": -0.77}, "mean_basin_volumes_Å3": {"Ag": 19.9, "Ca": 12.3, "Sn": 9.4, "F": 13.8}}, "ground_state": {"method": "r²SCAN", "program": "our DFT code", "energy_above_hull_meV_per_atom": 77, "magnetic_order": "none"}, "notes_on_the_results": {"notes": ["The remaining notes are on the crystal's structure and ground state.", "The crystal's relaxation moved far from the starting structure."]}, "run_times": {"this_property": ["Our DFT code, r²SCAN single point with Bader charges (12 atoms, 210 k-points): 19 s on 4 vCPUs (AMD EPYC)."]}}